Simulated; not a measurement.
{"formula": "Zr2ZnGa2", "space_group": "C2/m", "property": "optical response and colour of a metal", "method": {"name": "r²SCAN", "program": "dft", "known_error": "In our tests on 21 metals, its reflectance near 633 nm missed the measured one by 4 percentage points in the median, but by 19 to 28 in copper, TiN and AuAl₂, and in an earlier test by 38 in VN."}, "notes": ["The spectrum is that of independent particles, without local fields or spin–orbit coupling. The free electrons' damping isn't calculated, but taken as 0.1 eV. The transitions between bands are smeared by 0.1 eV, and their lifetimes, which would smooth peaks and dips, are left out.", "A reflectance is a flat surface's at normal incidence, and the colour is that of its mirror reflection in daylight. They and ε are means over polarisations. The film is free-standing and has that mean ε, and the sunlight is AM1.5G. The sphere is far smaller than the wavelength, and a value for a range is a mean over photon energy.", "The lowest plasmon is taken as the first energy at which ε₁ rises through zero with an ε₂ under 2, or under 5 if that zero is sharp. The strongest peak of energy loss can lie far higher. Over 8 eV ε₁ often grazes zero, so the plasmon can be many eV wide, and another zero could have counted. Its energy hasn't been tested against measurement."], "values": {"unscreened_plasma_energy_of_free_electrons_eV": 2.86, "least_unscreened_plasma_energy_over_polarisations_eV": 2.55, "polarisation_of_plasmon_and_onset": "in the direction in which the crystal conducts best", "lowest_plasmon_eV": 15.67, "interband_onset_eV": null, "reflectance_percent": {"450 nm": 44, "550 nm": 46, "633 nm": 50, "650 nm": 50}, "permittivity_at_633_nm": {"ε1": 3.5, "ε2": 19}, "interband_ε2": {"0.5 eV": 69, "0.75 eV": 35, "1 eV": 29, "1.25 eV": 22, "1.5 eV": 19, "2 eV": 19, "3 eV": 14, "5 eV": 11}, "colour_CIELAB": {"L*": 74, "a*": 3, "b*": 3, "C*": 4}, "sunlight_absorbed_by_an_opaque_piece_percent": 47, "daylight_through_a_10_nm_film_percent": 28, "width_of_hyperbolic_range_eV": 0.0, "absorption_of_a_small_sphere_in_water_um2_per_um3": {"400 to 700 nm": 14, "700 to 1350 nm": 6.1}, "mean_interband_ε2_from_800_to_2500_nm": 32}, "structure": {"cell": {"a": 10.218, "b": 4.014, "c": 9.817, "beta": 116.85}, "sites": [["Zr", "4i", 0.0051, 0, 0.1794], ["Zr", "4i", 0.1872, 0, 0.6035], ["Zn", "4i", 0.2868, 0, 0.1629], ["Ga", "4i", 0.3606, 0, 0.9359], ["Ga", "4i", 0.4675, 0, 0.6094]], "relaxed_in": "r²SCAN", "starting_structure": "a calculated one from the Alexandria database"}, "ground_state": {"method": "r²SCAN", "program": "dft", "energy_above_hull_meV_per_atom": 21, "magnetic_order": "none"}, "notes_on_the_results": {"notes": ["The free electrons' plasma energy is 2.86 eV (3.3 at 10° from c, 2.6 nearly perpendicular to the bc plane and 2.5 along b). The plasmon is given for light polarised in the direction in which the crystal conducts best. That polarisation's ε₁ first rises through zero at 1.68 eV, but with an ε₂ of 14 that is too damped to count as a plasmon. The lowest zero that is sharp, or has little loss, is the plasmon at 15.67 eV.", "For light polarised in the direction in which the crystal conducts best, the ε₂ of the transitions between bands is already over 1 at 0.3 eV, the lowest energy that is looked at, so no onset is given. A clear window, in which it stays under 1 just above the plasmon, is looked for only where the plasmon lies under 5 eV.", "At 633 nm, depending on the polarisation, the reflectance runs from 45 to 53%, a contrast of 9 points by the unrounded values.", "The absorption of a small sphere of it in water has no strong, clear peak between 0.5 and 5 eV, but rises to 41 μm² per μm³ by 5 eV. The sphere's plasmon needs ε₁ near −3.5 and a small ε₂.", "From 0.68 eV to 1.71 eV, ε₁ is negative for one polarisation and positive for another, and that is the widest of several such stretches. But to count as hyperbolic it has to be larger in size than ε₂ in both, and no such range is 0.05 eV wide. Within that stretch it comes nearest at 0.84 eV, where ε is −31 + 32i at 7° from c and 14 + 24i along b."]}, "run_times": {"this_property": ["r²SCAN single point with independent-particle optics (10 atoms, 450 k-points, 136 bands, k·p interpolation between the k-points): 70 s on 16 vCPUs (Intel Xeon)."]}}